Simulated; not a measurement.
{"what": "the Ge 2p and Si 2p XPS lines at a defect", "defect": "a vacancy of Si", "place": "7.7 Å into the Si₀.₅Ge₀.₅ from interface 1, the (001) interface of Si₀.₅Ge₀.₅ under Si", "stack": "Si₀.₅Ge₀.₅ on Si(001)", "series": ["XPS lines: the Si vacancy in a stack of Si₀.₅Ge₀.₅ on Si(001), by its depth at interface 1, the (001) interface of Si₀.₅Ge₀.₅ under Si", "XPS lines: the vacancy at site 66 in a stack of Si₀.₇₅Ge₀.₂₅ on Si(001), and in stacks of the same bonding, by the alloy's share of Ge"], "model": "The clean cell has 240 atoms and is 12.2 × 12.2 Å in the plane. It repeats 17 Å of Si₀.₅Ge₀.₅ and 16 Å of Si, with no vacuum. The cell is a coherent (001) superlattice of 17 Å of Si₀.₅Ge₀.₅ and 16 Å of Si, with Si's r²SCAN lattice constant in the plane (a = 5.444 Å). The Si₀.₅Ge₀.₅ is compressed by 1.9%. The alloy is quasi-random, with nearly its mean composition in each plane, and its band edges are those of a small cell that was chosen to match larger random ones'. It was built from the ideal lattices, and r²SCAN relaxed its atoms and, with the alloy ordered, its period.", "method": "XPS binding energies by ΔSCF in VASP 6.6.1, with plane waves to 420 eV and PAW potentials, in the screened hybrid HSE06, the meta-GGA r²SCAN and the GGA PBEsol, each self-consistent. A binding energy is the total energy with one core electron taken from one atom, less the ground state's, with the atoms held. The valence electrons relax about the hole. The hole is spherical and has no spin, and the other core electrons are frozen, so there are no multiplets, spin–orbit splittings, satellites or widths. The structures were relaxed beforehand in our DFT code's HSE06. The runs have the one k-point (¼, ¼, ¼). The electron leaves the cell, and the hole's periodic images are removed by this study's own solution of Komsa and Pasquarello's model, with the layers' calculated optical permittivities. That leaves a lone hole at its nearest interface, with the thick layer on each side going on for ever, and with any layer of under 8.5 Å between them as it is. No layer has free carriers. The defect has the lowest form that a search found near its site, from starts that were built by rule or proposed by learned potentials. It's named as it was built, and its bonds show what it became. Only a few of the added and near atoms have a hole. Most near ones were picked for a bond to an added atom or for the largest change of their potential in our DFT code, so they aren't typical. Each charge has the spin that a search for lower electronic states found in our DFT code, and keeps it with the hole. Of the charges that stayed at the defect, those given are up to three that HSE06 has lowest as the Fermi level crosses the gap of Si₀.₅Ge₀.₅, with the one at its top, and the neutral one of a bare O vacancy. None under −4 was tried, and those over +4 only for some impurities and added protons. The defect's own images are removed by that model too, with static permittivities, and its cell is lined up with the clean stack at the far atoms. The PAW files are Ge_d_GW and Si_GW. VASP's warning from BRMIX comes once, as a charged cell's run starts from neutral atoms' densities, and is harmless there. Where mixing didn't settle, a run went on by direct minimisation, and any error from FEXCP is that first try's.", "known_errors": "Against measurements, this study's HSE06 values (r²SCAN's at metals) were off on average by 0.32 eV (28.4%) in 55 shifts of atoms at interfaces or defects (with the right sign in 50 of the 51 of 0.3 eV or more), 0.33 eV (12.1%) in 16 shifts between layers (with the right sign in 16 of the 16 of 0.3 eV or more) and 0.42 eV (42% of a typical shift of 1 eV) in 38 lines counted from another element's or from a metal's Fermi level. Our marks are 25% with nine right signs in ten for each of the first two groups, and 0.5 eV for the third. By those, the first misses. Without GeO₂'s values, whose miss led us to change Ge's PAW file, the first group was 0.29 eV (26.6%) off, and the first misses. 49 more measured values have no calculated one. A measured peak's assignment to a bonding is itself often inferred, and some were measured on another shell, as Ga's and Ge's 3d. Of the shifts in the first two groups, Ge's 5 were 0.70 eV (39%) off, too small; Si's 36 were 0.20 eV (10.8%) off. As a test of the frozen core, HSE06's shifts between gas molecules were set against all-electron ΔSCF in PySCF: Ge 2p was, on average over 4 shifts, 0.04 eV (1%) too large; Si 2p was, on average over 5 shifts, 0.26 eV (12%) too large. In r²SCAN, a cell of twice the area moved six shifts in three clean stacks by up to 0.04 eV (4% of a shift of 1 eV), and a 4 × 4 mesh of k-points by up to 0.01. A shift between two layers includes this model's interface dipole. Its error can only be judged from the band offsets, which have the functional's own error too. In our DFT code's HSE06 its barrier for holes from Si₀.₅Ge₀.₅ into Si, as a mean over its interfaces, is 0.15 eV (42%) over one laboratory's measurement. Over this study's defects the size checks average 0.02, 0.03 and 0.07 eV at charges 0, ±1 and ±2 (about 9, 3 and 6% of the initial-state changes), though far-reaching forms have none. At ±3 and ±4, where few have one, the correction for the defect's images averages 0.4 eV (25%). No higher charge has one, so those are the least sure. ", "notes": ["With the defect in charge −2, in a cell of twice the area, where it may have relaxed to another form, the potential at these atoms differs by up to 0.37 eV in our DFT code's HSE06.", "An unpaired electron splits the lines of the atoms that it lies on, and the values are of the mean.", "No value is given where the hole moves an electron from one of the defect's orbitals to another, which sudden photoemission need not do. That is so in HSE06, r²SCAN and PBEsol for Si77 in charge −1."], "conventions": "A shift is positive where the binding energy is higher, and counts from a layer's mean line in the clean stack: Ge 2p and Si 2p from that of the Si₀.₅Ge₀.₅. A mean line is that of the layer's regular inner atoms, with their mean initial state and the mean screening of up to three of them. A shift's initial-state part is that of the core's Kohn–Sham level in the ground state, and its final-state part is the rest, which comes from how the hole is screened. Each binding energy is calculated as a difference from the same line in a gas, and put on an absolute scale by the measured Si 2p at 107.3 eV in SiH₄ (as given in Ozaki, arXiv:1607.05544, 2016). A shift uses no measured value. The valence edge of Si₀.₅Ge₀.₅ is its bulk's, at the layer's middle in the clean stack, in each functional's own bands, and a crystal's includes spin–orbit coupling. Its distance from this cell's last filled level is our DFT code's, with r²SCAN's for PBEsol. A measurement from the Fermi level is higher by that level's height over the edge. An IAO charge is an atom's charge in our DFT code's intrinsic atomic orbitals, in HSE06, without the hole. Atoms keep their numbers in the clean stack. A depth counts from the plane that divides two layers, which an interface's own atoms can lie on either side of. Interface 1 is the (001) interface of Si₀.₅Ge₀.₅ under Si. Interface 2 is the (001) interface of Si under Si₀.₅Ge₀.₅. Added atoms follow the last. A change is an atom's binding energy with the defect, less its own in the clean stack. Places in Å count from the defect's centre, with z across the layers. A size check is what a cell of twice the area, relaxed again, would add to a line's initial-state part, going by the potential at that atom in our DFT code's HSE06. The values don't include it.", "mean_lines_of_the_clean_stack": [{"line": "Si 2p", "layer": "Si₀.₅Ge₀.₅", "inner_atoms": 40, "of_which_a_hole_counts_in_the_mean": 1, "shift_eV": "the zero", "Si 2p binding energy from the valence edge of Si₀.₅Ge₀.₅, eV": {"HSE06": 99.62, "r²SCAN": 99.75, "PBEsol": 100.04}, "standard_deviation_of_their_initial_state_shifts_in_PBEsol_eV": 0.05, "slope_of_the_layer's_initial_state_shifts_along_z_in_PBEsol_eV_per_nm": 0.0, "part of the line that is screening by the other layers, in the continuum model, eV": 0.0}, {"line": "Ge 2p", "layer": "Si₀.₅Ge₀.₅", "inner_atoms": 40, "of_which_a_hole_counts_in_the_mean": 1, "shift_eV": "the zero", "Ge 2p binding energy from the valence edge of Si₀.₅Ge₀.₅, less that of gaseous GeH₄ from the vacuum, eV": {"HSE06": -7.73, "r²SCAN": -7.6, "PBEsol": -7.36}, "standard_deviation_of_their_initial_state_shifts_in_PBEsol_eV": 0.02, "slope_of_the_layer's_initial_state_shifts_along_z_in_PBEsol_eV_per_nm": 0.0, "part of the line that is screening by the other layers, in the continuum model, eV": 0.0}, {"line": "Si 2p", "layer": "Si", "inner_atoms": 80, "of_which_a_hole_counts_in_the_mean": 1, "shift_eV": {"HSE06": 0.0, "r²SCAN": 0.0, "PBEsol": 0.0}, "Si 2p binding energy from the valence edge of Si₀.₅Ge₀.₅, eV": {"HSE06": 99.62, "r²SCAN": 99.74, "PBEsol": 100.04}, "standard_deviation_of_their_initial_state_shifts_in_PBEsol_eV": 0.01, "slope_of_the_layer's_initial_state_shifts_along_z_in_PBEsol_eV_per_nm": 0.0, "part of the line that is screening by the other layers, in the continuum model, eV": 0.0}], "the_same_atoms_in_the_clean_stack": [{"atom": "Ge56", "place": "7.7 Å into the Si₀.₅Ge₀.₅ from interface 2", "bonds_angstrom": {"Si41": 2.382, "Si66": 2.393, "Si61": 2.395, "Si46": 2.395}, "iao_charge": -0.09, "Ge 2p shift, eV": {"HSE06": -0.01, "r²SCAN": -0.01, "PBEsol": -0.01}, "parts_of_PBEsol's_shift_eV": {"initial_state": -0.03, "final_state": 0.02}}, {"atom": "Si77", "place": "6.3 Å into the Si₀.₅Ge₀.₅ from interface 1", "bonds_angstrom": {"Si66": 2.346, "Si62": 2.347, "Si81": 2.354, "Ge87": 2.39}, "iao_charge": 0.02, "Si 2p shift, eV": {"HSE06": -0.02, "r²SCAN": -0.02, "PBEsol": -0.02}, "parts_of_PBEsol's_shift_eV": {"initial_state": -0.05, "final_state": 0.03}}, {"atom": "Si83", "place": "4.9 Å into the Si₀.₅Ge₀.₅ from interface 1", "bonds_angstrom": {"Si94": 2.342, "Si98": 2.342, "Ge79": 2.386, "Ge73": 2.389}, "iao_charge": 0.04, "Si 2p shift, eV": {"HSE06": 0.0, "r²SCAN": 0.0, "PBEsol": 0.0}, "parts_of_PBEsol's_shift_eV": {"initial_state": 0.0, "final_state": 0.0}}], "with_the_defect": [{"charge": "0", "net_spin_moment_mu_B": 0, "Fermi levels at which our DFT code's HSE06 has it lowest of the charges that stayed at the defect, in eV over the valence edge of Si₀.₅Ge₀.₅ where that layer comes nearest, in a gap of 0.73 eV": [0.0, 0.39], "place": "7.7 Å into the Si₀.₅Ge₀.₅ from interface 1", "atoms_with_a_hole": [{"atom": "Ge56", "which": "2.1 Å from the defect's centre", "place": "7.7 Å into the Si₀.₅Ge₀.₅ from interface 2", "bonds_angstrom": {"Si41": 2.395, "Si46": 2.406, "Si61": 2.552}, "bond_angles_degrees": [100, 101, 105], "iao_charge": -0.1, "Ge 2p shift, eV": {"HSE06": -0.09, "r²SCAN": -0.2, "PBEsol": -0.23}, "parts_of_PBEsol's_shift_eV": {"initial_state": -0.01, "final_state": -0.22}, "change_eV": {"HSE06": -0.08, "r²SCAN": -0.2, "PBEsol": -0.21}, "parts_of_PBEsol's_change_eV": {"initial_state": 0.02, "final_state": -0.23}, "size_check_eV": 0.02}, {"atom": "Si77", "which": "2.1 Å from the defect's centre", "place": "6.3 Å into the Si₀.₅Ge₀.₅ from interface 1", "bonds_angstrom": {"Si81": 2.359, "Ge87": 2.391, "Si62": 2.481}, "bond_angles_degrees": [101, 102, 105], "iao_charge": 0.02, "Si 2p shift, eV": {"HSE06": 0.11, "r²SCAN": -0.01, "PBEsol": -0.02}, "parts_of_PBEsol's_shift_eV": {"initial_state": 0.37, "final_state": -0.39}, "change_eV": {"HSE06": 0.13, "r²SCAN": 0.01, "PBEsol": 0.0}, "parts_of_PBEsol's_change_eV": {"initial_state": 0.42, "final_state": -0.42}, "size_check_eV": -0.02}, {"atom": "Si83", "which": "3.9 Å from the defect's centre", "place": "4.8 Å into the Si₀.₅Ge₀.₅ from interface 1", "bonds_angstrom": {"Si94": 2.33, "Si98": 2.353, "Ge79": 2.392, "Ge73": 2.422}, "iao_charge": 0.03, "Si 2p shift, eV": {"HSE06": -0.14, "r²SCAN": -0.17, "PBEsol": -0.17}, "parts_of_PBEsol's_shift_eV": {"initial_state": -0.09, "final_state": -0.08}, "change_eV": {"HSE06": -0.14, "r²SCAN": -0.17, "PBEsol": -0.17}, "parts_of_PBEsol's_change_eV": {"initial_state": -0.09, "final_state": -0.08}, "size_check_eV": -0.02}], "near_atoms_angstrom": {"Ge73": [0.46, -1.3, 1.47], "Si54": [1.36, 0.4, -1.49], "Si77": [-0.51, 1.36, 1.47], "Ge56": [-1.39, -0.52, -1.46], "Si62": [-1.17, 3.28, 0.04], "Ge64": [3.36, 1.1, -0.11], "Ge63": [1.15, -3.35, 0.04], "Si61": [-3.39, -1.2, -0.02], "Si47": [1.16, 2.31, -2.82], "Ge87": [1.18, 2.34, 2.86], "Si41": [-2.41, 1.17, -2.81], "Si43": [2.33, -1.24, -2.86], "Si81": [-2.41, 1.14, 2.85], "Ge86": [-1.25, -2.4, 2.83], "Si83": [2.42, -1.19, 2.88], "Si46": [-1.19, -2.43, -2.91], "Ge57": [0.57, 4.13, -1.38]}, "PBEsol's initial-state changes of the near atoms' lines, with no hole, eV": {"Ge73 2p": 0.09, "Si54 2p": 0.37, "Si77 2p": 0.42, "Ge56 2p": 0.02, "Si62 2p": 0.31, "Ge64 2p": 0.11, "Ge63 2p": 0.1, "Si61 2p": 0.26, "Si47 2p": -0.04, "Ge87 2p": -0.08, "Si41 2p": -0.11, "Si43 2p": -0.07, "Si81 2p": -0.07, "Ge86 2p": -0.07, "Si83 2p": -0.09, "Si46 2p": -0.11, "Ge57 2p": -0.01}}, {"charge": "−1", "net_spin_moment_mu_B": 1, "hirshfeld_spins_in_dft's_HSE06": {"Si54": 0.23, "Ge56": 0.15}, "Fermi levels at which our DFT code's HSE06 has it lowest of the charges that stayed at the defect, in eV over the valence edge of Si₀.₅Ge₀.₅ where that layer comes nearest, in a gap of 0.73 eV": [0.4, 0.65], "place": "7.7 Å into the Si₀.₅Ge₀.₅ from interface 1", "atoms_with_a_hole": [{"atom": "Ge56", "which": "2.1 Å from the defect's centre", "place": "7.8 Å into the Si₀.₅Ge₀.₅ from interface 2", "bonds_angstrom": {"Si41": 2.397, "Si46": 2.415, "Si61": 2.49}, "bond_angles_degrees": [100, 101, 101], "iao_charge": -0.21, "Ge 2p shift, eV": {"HSE06": -0.85, "r²SCAN": -0.86, "PBEsol": -0.76}, "parts_of_PBEsol's_shift_eV": {"initial_state": -0.56, "final_state": -0.2}, "change_eV": {"HSE06": -0.84, "r²SCAN": -0.86, "PBEsol": -0.74}, "parts_of_PBEsol's_change_eV": {"initial_state": -0.53, "final_state": -0.21}, "size_check_eV": 0.0}, {"atom": "Si77", "which": "2.0 Å from the defect's centre", "place": "6.3 Å into the Si₀.₅Ge₀.₅ from interface 1", "bonds_angstrom": {"Si81": 2.368, "Ge87": 2.401, "Si62": 2.482}, "bond_angles_degrees": [101, 101, 105], "iao_charge": 0.05, "size_check_eV": -0.01}, {"atom": "Si83", "which": "3.9 Å from the defect's centre", "place": "4.9 Å into the Si₀.₅Ge₀.₅ from interface 1", "bonds_angstrom": {"Si94": 2.329, "Si98": 2.356, "Ge79": 2.393, "Ge73": 2.43}, "iao_charge": 0.01, "Si 2p shift, eV": {"HSE06": -0.37, "r²SCAN": -0.38, "PBEsol": -0.35}, "parts_of_PBEsol's_shift_eV": {"initial_state": -0.26, "final_state": -0.09}, "change_eV": {"HSE06": -0.37, "r²SCAN": -0.38, "PBEsol": -0.35}, "parts_of_PBEsol's_change_eV": {"initial_state": -0.26, "final_state": -0.09}, "size_check_eV": -0.01}], "near_atoms_angstrom": {"Ge73": [0.45, -1.27, 1.43], "Si77": [-0.5, 1.32, 1.43], "Ge56": [-1.48, -0.54, -1.33], "Si54": [1.49, 0.44, -1.39], "Si62": [-1.15, 3.26, 0.02], "Ge63": [1.12, -3.35, 0.02], "Ge64": [3.48, 1.14, -0.13], "Si61": [-3.5, -1.23, -0.05], "Si47": [1.2, 2.29, -2.79], "Ge87": [1.18, 2.32, 2.82], "Si41": [-2.43, 1.11, -2.78], "Si43": [2.34, -1.2, -2.84], "Si81": [-2.4, 1.13, 2.83], "Ge86": [-1.26, -2.39, 2.8], "Si83": [2.41, -1.18, 2.86], "Si46": [-1.24, -2.39, -2.87], "Ge57": [0.59, 4.13, -1.39]}, "PBEsol's initial-state changes of the near atoms' lines, with no hole, eV": {"Ge73 2p": -0.08, "Si77 2p": 0.28, "Ge56 2p": -0.53, "Si54 2p": -0.24, "Si62 2p": 0.13, "Ge63 2p": -0.07, "Ge64 2p": -0.17, "Si61 2p": -0.13, "Si47 2p": -0.25, "Ge87 2p": -0.23, "Si41 2p": -0.34, "Si43 2p": -0.29, "Si81 2p": -0.23, "Ge86 2p": -0.24, "Si83 2p": -0.26, "Si46 2p": -0.32, "Ge57 2p": -0.18}}, {"charge": "−2", "net_spin_moment_mu_B": 0, "Fermi levels at which our DFT code's HSE06 has it lowest of the charges that stayed at the defect, in eV over the valence edge of Si₀.₅Ge₀.₅ where that layer comes nearest, in a gap of 0.73 eV": [0.65, 0.73], "place": "7.7 Å into the Si₀.₅Ge₀.₅ from interface 1", "atoms_with_a_hole": [{"atom": "Ge56", "which": "2.0 Å from the defect's centre", "place": "7.8 Å into the Si₀.₅Ge₀.₅ from interface 2", "bonds_angstrom": {"Si41": 2.386, "Si46": 2.446, "Si61": 2.475}, "bond_angles_degrees": [100, 100, 100], "iao_charge": -0.2, "Ge 2p shift, eV": {"HSE06": -1.08, "r²SCAN": -1.05, "PBEsol": -0.89}, "parts_of_PBEsol's_shift_eV": {"initial_state": -0.7, "final_state": -0.19}, "change_eV": {"HSE06": -1.07, "r²SCAN": -1.04, "PBEsol": -0.88}, "parts_of_PBEsol's_change_eV": {"initial_state": -0.67, "final_state": -0.21}, "size_check_eV": -0.26}, {"atom": "Si77", "which": "2.0 Å from the defect's centre", "place": "6.4 Å into the Si₀.₅Ge₀.₅ from interface 1", "bonds_angstrom": {"Si81": 2.338, "Si62": 2.418, "Ge87": 2.42}, "bond_angles_degrees": [100, 102, 103], "iao_charge": -0.08, "Si 2p shift, eV": {"HSE06": -0.98, "r²SCAN": -0.98, "PBEsol": -0.82}, "parts_of_PBEsol's_shift_eV": {"initial_state": -0.45, "final_state": -0.37}, "change_eV": {"HSE06": -0.96, "r²SCAN": -0.95, "PBEsol": -0.8}, "parts_of_PBEsol's_change_eV": {"initial_state": -0.4, "final_state": -0.4}, "size_check_eV": 0.37}, {"atom": "Si83", "which": "3.9 Å from the defect's centre", "place": "4.9 Å into the Si₀.₅Ge₀.₅ from interface 1", "bonds_angstrom": {"Si94": 2.339, "Si98": 2.348, "Ge79": 2.385, "Ge73": 2.439}, "iao_charge": -0.01, "Si 2p shift, eV": {"HSE06": -0.74, "r²SCAN": -0.72, "PBEsol": -0.63}, "parts_of_PBEsol's_shift_eV": {"initial_state": -0.55, "final_state": -0.08}, "change_eV": {"HSE06": -0.74, "r²SCAN": -0.72, "PBEsol": -0.63}, "parts_of_PBEsol's_change_eV": {"initial_state": -0.54, "final_state": -0.09}, "size_check_eV": 0.05}], "near_atoms_angstrom": {"Ge73": [0.63, -1.21, 1.17], "Si54": [1.46, 0.25, -1.23], "Ge56": [-1.5, -0.46, -1.3], "Si77": [-0.63, 1.4, 1.34], "Si62": [-1.21, 3.37, 0.06], "Si47": [1.15, 2.17, -2.65], "Ge63": [1.18, -3.45, 0.05], "Ge64": [3.49, 1.09, -0.11], "Ge86": [-1.14, -2.28, 2.66], "Si61": [-3.5, -1.19, -0.05], "Ge87": [1.11, 2.31, 2.77], "Si43": [2.35, -1.25, -2.81], "Si46": [-1.22, -2.36, -2.82], "Si41": [-2.47, 1.14, -2.78], "Si81": [-2.42, 1.22, 2.83], "Si83": [2.42, -1.21, 2.83], "Ge57": [0.57, 4.1, -1.36]}, "PBEsol's initial-state changes of the near atoms' lines, with no hole, eV": {"Ge73 2p": -0.48, "Si54 2p": -0.17, "Ge56 2p": -0.67, "Si77 2p": -0.4, "Si62 2p": -0.22, "Si47 2p": -0.25, "Ge63 2p": -0.44, "Ge64 2p": -0.37, "Ge86 2p": -0.43, "Si61 2p": -0.3, "Ge87 2p": -0.44, "Si43 2p": -0.47, "Si46 2p": -0.44, "Si41 2p": -0.51, "Si81 2p": -0.52, "Si83 2p": -0.54, "Ge57 2p": -0.33}}], "agreement_of_the_functionals_on_the_changes": {"margin": 0.1, "all methods": {"on_each_atom's_sign": {"agree": 6, "disagree": 0, "too_close_to_tell": 2}, "on_each_pair's_order": {"agree": 24, "disagree": 0, "too_close_to_tell": 4}}, "r²SCAN against HSE06": {"on_each_atom's_sign": {"agree": 6, "disagree": 0, "too_close_to_tell": 2}, "on_each_pair's_order": {"agree": 24, "disagree": 0, "too_close_to_tell": 4}, "mean_difference": -0.03, "mean_absolute_difference_as_percent_of_the_mean_size": 8.3, "mean_absolute_difference_in_changes_between_atoms_as_percent_of_their_mean_size": 12.3}, "PBEsol against HSE06": {"on_each_atom's_sign": {"agree": 6, "disagree": 0, "too_close_to_tell": 2}, "on_each_pair's_order": {"agree": 24, "disagree": 0, "too_close_to_tell": 4}, "mean_difference": 0.0362, "mean_absolute_difference_as_percent_of_the_mean_size": 20.1, "mean_absolute_difference_in_changes_between_atoms_as_percent_of_their_mean_size": 27.4}}, "median minutes for one hole on 32 CPUs, with each functional starting from the last one's orbitals": {"PBEsol": 5.8, "r²SCAN": 8.1, "HSE06": 45.3}, "run_times": ["single points of the ground state in VASP, in PBEsol, then r²SCAN, then HSE06, 4 runs (239 to 240 atoms): 4,294 to 9,921 s each on 32 vCPUs (AMD EPYC).", "single points with a core hole in VASP, in PBEsol, then r²SCAN, then HSE06, 15 runs (239 to 240 atoms): 2,473 to 8,719 s each on 32 vCPUs (AMD EPYC, Intel Xeon).", "single points with a core hole in VASP, in PBEsol, then r²SCAN (239 atoms): 1,759 s on 32 vCPUs (AMD EPYC)."]}